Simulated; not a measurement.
{"conductor": "MoP (WC type)", "space_group": "P-6m2 (187)", "shape": "a free-standing (0001) film with both faces ending in P", "atoms_in_the_bare_cut's_repeat": "Mo5P6", "nominal_thickness_nm_at_r²SCAN's_lattice": 1.75, "series": ["The (0001) films of MoP (WC type) with both faces ending in P", "Conductors' bare films of about 1.8 nm in thickness"], "about": "The ballistic conductance counts the channels that are open along the current, with the atoms at rest. It's the most that this perfect periodic structure could pass, with ideal contacts, and isn't a resistivity: a real line conducts far less once it's longer than a mean free path, and roughness can scatter its surface's states most.", "method": "Plane-wave PAW DFT in VASP, in r²SCAN, PBEsol, RPBE and PBEsol+SOC, at 450 eV, with the datasets P and Mo_pv, about 15 Å of vacuum and no dipole correction. The structure is r²SCAN's, and in PBEsol and RPBE it's scaled evenly to that method's own bulk volume, without being relaxed again. PBEsol+SOC adds spin–orbit coupling to PBEsol's converged potential, without further self-consistency. The self-consistent run, which gives the work function, has a Gaussian smearing of 0.06 eV, and k-points that span 60 Å or more. In its fixed potential we took the bands and their slopes at 788 k-points in r²SCAN, on a mesh that is 3 times as fine near the Fermi level. Our own script then continued each level linearly across its cell of that mesh, found the chemical potential at 300 K, and averaged the number of open channels over the electrons' energies. The bulk's values are calculated likewise, along the same direction. The nominal thickness is that of a layer that holds the conductor's atoms at the bulk's mean volume for an atom. The excess energy is at 0 K, over as much of the bulk crystal as its atoms make, with the rest as black P. That is a lower bound, as the conductor may form a richer compound before it can stand beside that element. That element is as each method relaxes it, and with no dispersion its layers can drift far apart, in RPBE above all. 1 fΩ m² is 10⁻¹⁵ Ω m², and one quantum is 77.5 µS.", "structure_found_by": "It's a flat cut through the crystal. It keeps r²SCAN's bulk lattice along its plane, in the shortest repeat. PBEsol relaxed all its atoms, both as cut and from a shaken start with no symmetry. The shaken one ended no lower, to within 5 meV, so r²SCAN then relaxed the other. Longer repeats and other packings weren't searched, so it needn't be the lowest form, and a real film might reconstruct or break up. r²SCAN's relaxation has 0.1 eV of smearing, and k-points that span 40 Å or more. With those it also tried a start with parallel moments and one with mixed signs. No moment of 0.1 μB stayed that lowers the cell by 3 meV, so the final runs start with no spin.", "tests": "Our sums gave free electrons' exact conductance within 1% in one, two and three dimensions, but they can miscount at a node or a small gap, usually upwards, unless the mesh there is very fine. Several metals' bulk conductances are within about 1% of those that a second code, our DFT code, gave by another method, and CoSi's and CuAl2's within 3%. A finer mesh moved most tested bulks' by at most about 1%. In seven films, of Cu, Ru, Mo, NiAl, MoP, CoSi and NbAs, a cutoff of 600 eV, 5 Å more vacuum, denser k-points or a finer mesh for the bands moved r²SCAN's conductance by at most 1.1%, its excess energy by 0.4% and its work function by 0.03 eV (0.7%). ", "lab_check": "The conductance hasn't been checked against measurements. The work functions missed our check, on 24 clean faces of ten elements, in films of 1.5 nm or more, against Derry, Kern and Worth's recommended values (as arXiv:1902.07811 quotes them). On average r²SCAN's were 0.28 eV (5.9%) off, PBEsol's 0.20 eV (4.2%) and RPBE's 0.41 eV (8.7%), mostly too low, where our mark was 5%. Their changes between faces were 38 to 43% off, against a mark of 35%, though about 89% had the right sign.", "results": {"r²SCAN": {"ballistic_conductance_along": {"[11-20]": {"in_quanta_of_2e2_over_h_per_nm_of_width": 11.2, "per_area_of_the_cross_section_per_fOhm_m2": 0.495, "the_bulk's_per_fOhm_m2": 0.6, "over_the_bulk's": 0.825, "quanta_with_the_chemical_potential_shifted_by_eV": {"-0.2": 8.55, "-0.1": 9.3, "+0.1": 13.7, "+0.2": 13.6}, "conductivity_over_the_bulk's_if_all_states_had_one_lifetime": 0.513}, "[1-100]": {"in_quanta_of_2e2_over_h_per_nm_of_width": 11.2, "per_area_of_the_cross_section_per_fOhm_m2": 0.498, "the_bulk's_per_fOhm_m2": 0.593, "over_the_bulk's": 0.839, "quanta_with_the_chemical_potential_shifted_by_eV": {"-0.2": 8.53, "-0.1": 9.32, "+0.1": 13.6, "+0.2": 13.4}, "conductivity_over_the_bulk's_if_all_states_had_one_lifetime": 0.513}}, "density_of_states_at_the_chemical_potential_per_eV_and_atom_of_the_conductor": 0.474, "the_bulk's_density_of_states": 0.369, "work_function_eV": 5.65, "excess_energy_eV_per_atom": 0.139, "excess_energy_per_nominal_surface_J_m2": 1.35}, "PBEsol": {"lengths_scaled_by": 0.993, "ballistic_conductance_along": {"[11-20]": {"in_quanta_of_2e2_over_h_per_nm_of_width": 11.9, "per_area_of_the_cross_section_per_fOhm_m2": 0.529, "the_bulk's_per_fOhm_m2": 0.628, "over_the_bulk's": 0.843, "quanta_with_the_chemical_potential_shifted_by_eV": {"-0.2": 8.8, "-0.1": 9.76, "+0.1": 14.3, "+0.2": 13.0}, "conductivity_over_the_bulk's_if_all_states_had_one_lifetime": 0.515}, "[1-100]": {"in_quanta_of_2e2_over_h_per_nm_of_width": 11.9, "per_area_of_the_cross_section_per_fOhm_m2": 0.531, "the_bulk's_per_fOhm_m2": 0.62, "over_the_bulk's": 0.856, "quanta_with_the_chemical_potential_shifted_by_eV": {"-0.2": 8.78, "-0.1": 9.74, "+0.1": 14.2, "+0.2": 12.8}, "conductivity_over_the_bulk's_if_all_states_had_one_lifetime": 0.515}}, "density_of_states_at_the_chemical_potential_per_eV_and_atom_of_the_conductor": 0.517, "the_bulk's_density_of_states": 0.384, "work_function_eV": 5.51, "excess_energy_eV_per_atom": 0.142, "excess_energy_per_nominal_surface_J_m2": 1.4}, "RPBE": {"lengths_scaled_by": 1.0061, "ballistic_conductance_along": {"[11-20]": {"in_quanta_of_2e2_over_h_per_nm_of_width": 11.7, "per_area_of_the_cross_section_per_fOhm_m2": 0.513, "the_bulk's_per_fOhm_m2": 0.604, "over_the_bulk's": 0.849, "quanta_with_the_chemical_potential_shifted_by_eV": {"-0.2": 8.71, "-0.1": 9.45, "+0.1": 14.2, "+0.2": 12.8}, "conductivity_over_the_bulk's_if_all_states_had_one_lifetime": 0.528}, "[1-100]": {"in_quanta_of_2e2_over_h_per_nm_of_width": 11.7, "per_area_of_the_cross_section_per_fOhm_m2": 0.515, "the_bulk's_per_fOhm_m2": 0.597, "over_the_bulk's": 0.863, "quanta_with_the_chemical_potential_shifted_by_eV": {"-0.2": 8.71, "-0.1": 9.47, "+0.1": 14.0, "+0.2": 12.6}, "conductivity_over_the_bulk's_if_all_states_had_one_lifetime": 0.528}}, "density_of_states_at_the_chemical_potential_per_eV_and_atom_of_the_conductor": 0.54, "the_bulk's_density_of_states": 0.408, "work_function_eV": 5.42, "excess_energy_eV_per_atom": 0.111, "excess_energy_per_nominal_surface_J_m2": 1.07}, "PBEsol+SOC": {"lengths_scaled_by": 0.993, "ballistic_conductance_along": {"[11-20]": {"in_quanta_of_2e2_over_h_per_nm_of_width": 11.4, "per_area_of_the_cross_section_per_fOhm_m2": 0.511, "the_bulk's_per_fOhm_m2": 0.627, "over_the_bulk's": 0.814, "quanta_with_the_chemical_potential_shifted_by_eV": {"-0.2": 8.72, "-0.1": 9.66, "+0.1": 14.1, "+0.2": 13.1}, "conductivity_over_the_bulk's_if_all_states_had_one_lifetime": 0.5}, "[1-100]": {"in_quanta_of_2e2_over_h_per_nm_of_width": 11.5, "per_area_of_the_cross_section_per_fOhm_m2": 0.511, "the_bulk's_per_fOhm_m2": 0.619, "over_the_bulk's": 0.826, "quanta_with_the_chemical_potential_shifted_by_eV": {"-0.2": 8.67, "-0.1": 9.62, "+0.1": 14.0, "+0.2": 12.8}, "conductivity_over_the_bulk's_if_all_states_had_one_lifetime": 0.5}}, "density_of_states_at_the_chemical_potential_per_eV_and_atom_of_the_conductor": 0.51, "the_bulk's_density_of_states": 0.385}}, "agreement_on_the_conductance_per_area": {"[11-20]": {"range_across_methods_as_percent_of_their_mean": 7, "it_is": "below the bulk's in every method"}, "[1-100]": {"range_across_methods_as_percent_of_their_mean": 6, "it_is": "below the bulk's in every method"}}, "inside_the_film": {"about": "In r²SCAN. The shares of the conductance along [11-20] weigh each state by its projections on the atoms' spheres, which favour d orbitals.", "layers": 11, "spacings_of_the_top_layers_in_the_bulk_and_here_A": [[1.59, 1.559], [1.59, 1.63], [1.59, 1.574]], "percent_of_the_conductance_by_layer_from_the_top": [["P", 6.5], ["Mo", 18.8], ["P", 1.4], ["Mo", 13.7], ["P", 0.5], ["Mo", 18.2], ["P", 0.5], ["Mo", 13.7], ["P", 1.4], ["Mo", 18.8], ["P", 6.5]]}, "structure_in_r²SCAN": {"repeat_A": [[3.2359, 0.0, 0.0], [1.618, 2.8024, 0.0]], "currents'_directions": {"[11-20]": [1.0, 0.0, 0.0], "[1-100]": [0.0, -1.0, 0.0]}, "atoms_A": [["P", 1.618, 0.934, 7.513], ["Mo", 4.854, 2.802, 9.072], ["P", 1.618, 0.934, 10.702], ["Mo", 4.854, 2.802, 12.275], ["P", 1.618, 0.934, 13.864], ["Mo", 4.854, 2.802, 15.45], ["P", 1.618, 0.934, 17.036], ["Mo", 4.854, 2.802, 18.625], ["P", 1.618, 0.934, 20.198], ["Mo", 4.854, 2.802, 21.828], ["P", 1.618, 0.934, 23.387]]}, "run_times": ["r²SCAN relaxation of a bulk crystal, in VASP, 3 runs (2 to 4 atoms): 23 to 117 s each on 16 vCPUs (AMD EPYC, Intel Xeon).", "r²SCAN bands of a bulk crystal, in VASP (2 atoms): 307 s on 16 vCPUs (AMD EPYC).", "PBEsol relaxation of a bulk crystal, in VASP, 4 runs (2 to 4 atoms): 12 to 223 s each on 16 vCPUs (AMD EPYC).", "PBEsol bands of a bulk crystal, in VASP (2 atoms): 85 s on 16 vCPUs (Intel Xeon).", "RPBE relaxation of a bulk crystal, in VASP, 3 runs (2 to 4 atoms): 9 to 431 s each on 16 vCPUs (AMD EPYC).", "RPBE bands of a bulk crystal, in VASP (2 atoms): 112 s on 16 vCPUs (AMD EPYC).", "PBEsol bands with spin–orbit coupling of a bulk crystal, in VASP (2 atoms): 344 s on 16 vCPUs (AMD EPYC).", "PBEsol relaxation of a film, in VASP, 2 runs (11 atoms): 140 to 771 s each on 16 vCPUs (Intel Xeon).", "r²SCAN relaxation of a film, in VASP (11 atoms): 353 s on 16 vCPUs (AMD EPYC).", "r²SCAN single point of a film, in VASP, 2 runs (11 atoms): 588 to 779 s each on 16 vCPUs (AMD EPYC, Intel Xeon).", "r²SCAN bands of a film, in VASP (11 atoms): 2,864 s on 16 vCPUs (Intel Xeon).", "r²SCAN single point of a bulk crystal, in VASP, 2 runs (2 to 4 atoms): 59 to 174 s each on 16 vCPUs (AMD EPYC, Intel Xeon).", "r²SCAN relaxation of a bulk crystal, in VASP, which ended unfinished (4 atoms): 473 s on 16 vCPUs (Intel Xeon).", "PBEsol bands of a film, in VASP (11 atoms): 1,400 s on 16 vCPUs (Intel Xeon).", "PBEsol single point of a bulk crystal, in VASP, 2 runs (2 to 4 atoms): 16 to 140 s each on 16 vCPUs (AMD EPYC, Intel Xeon).", "RPBE bands of a film, in VASP (11 atoms): 1,441 s on 16 vCPUs (AMD EPYC).", "RPBE single point of a bulk crystal, in VASP, 2 runs (2 to 4 atoms): 16 to 92 s each on 16 vCPUs (AMD EPYC).", "RPBE relaxation of a bulk crystal, in VASP, which ended unfinished, 6 runs (4 atoms): 232 to 405 s each on 16 vCPUs (AMD EPYC, Intel Xeon).", "PBEsol bands with spin–orbit coupling of a film, in VASP (11 atoms): 6,792 s on 16 vCPUs (Intel Xeon)."]}